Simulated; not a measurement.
{"formula": "Rb2NaRuF6", "space_group": "Fm-3m", "property": "magnetic ground state among collinear orders", "method": {"name": "r²SCAN", "program": "dft", "known_error": "On insulators without a U in our tests, it told rightly whether a magnet has a net moment or is an antiferromagnet in 124 of 135, missed measured ordered moments by 0.4 μB on average, and gave an order to 9 of 22 that really have none. Its competing phases and elements may have used any of our builds. Put on one zero, their energies agreed within 0.13 meV per atom in nine of ten, but about one magnetic run in fifty ended in another state."}, "notes": ["The moments are spins alone, and a site's is that within a sphere whose radius is about 0.4 of its atom's shortest bond. That holds only a third to three quarters of a 4d or 5d ion's spin."], "caution": "Some of these results are doubtful; see the notes after them.", "structure": {"cell": {"a": 8.502}, "sites": [["Rb", "8c", 0.25, 0.25, 0.25], ["Na", "4a", 0, 0, 0], ["Ru", "4b", 0.5, 0.5, 0.5], ["F", "24e", 0.2642, 0, 0]], "relaxed_in": "r²SCAN", "starting_structure": "a calculated one from the Materials Project"}, "values": {"magnetic_order": "antiferromagnetic", "kind_of_order_is_decided_in_this_method": false, "net_moment_μB_per_formula_unit": 0.0, "site_moments_μB": {"Ru": [0.64, -0.64], "F": 0.0}, "list_of_orders_from_another_structure_or_filling": [{"order": "the ground state's order (spins opposed in all of the Ru–Ru pairs at 5.98 Å and half at 6.03 Å)", "energy_meV_per_magnetic_atom": -0.6}, {"order": "spins opposed in half of the Ru–Ru pairs at 5.98 Å and half at 6.03 Å", "energy_meV_per_magnetic_atom": -0.3}, {"order": "spins opposed in none of the Ru–Ru pairs at 5.98 Å and all at 6.03 Å", "energy_meV_per_magnetic_atom": 0.0}, {"order": "parallel spins", "energy_meV_per_magnetic_atom": 0}]}, "ground_state": {"method": "r²SCAN", "program": "dft", "energy_above_hull_meV_per_atom": 0}, "notes_on_the_results": {"notes": ["By their coarse meshes of k-points, the list's energies can be several meV off.", "The runs in the list of orders had another structure, spin state or filling of the orbitals than the ground state, so their energies don't measure the coupling of its spins.", "The lowest orders that were compared lie within 1 meV per magnetic atom of each other, so in this method the crystal would order only below about 10 K, if at all, unless other pairs of spins couple more strongly.", "The magnetic order is undecided, since the lowest states are too close to rank with confidence. One of them has a net moment of 1.0 μB per formula unit, and the values are for another. Spins are opposed in 2/3 of the Ru–Ru pairs at 6.01 Å and in none at 8.50 Å. The spins form alternating (100) layers, 4.3 Å apart.", "This is the lowest state found from 13 collinear starts. The list's distances and energies, per Ru, are from rougher runs with fewer k-points, on one structure close to the final one. With the two compared states relaxed and with the full k-points, this state lies 0.6 meV per Ru below parallel spins. In the rougher runs, an opposed order at −0.6 meV per Ru has a gap in r²SCAN that is 0.08 eV wider than parallel spins'.", "Parallel spins gain 248 meV per Ru on leaving the crystal's symmetry, under which the electrons share a degenerate level's orbitals equally. That comes from filling some of those orbitals rather than others, together with the distortion, and mostly from the filling if the atoms hardly move. The comparison of the orders allows for it.", "A distortion to a lower symmetry strains the crystal by up to 1.1% and shifts atoms by up to 0.02 Å, which is averaged out in the structure that is given. Before that averaging, Ru has 6 F (4 at 1.98 and 2 at 2.05 Å).", "Without a U, the gap in r²SCAN of a compound with moments on an open d shell can be several times too narrow.", "The ground state leaves out spin–orbit coupling, which is strong on Ru, and can change or remove the moments, and with them the order and any gap."]}}